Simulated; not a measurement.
{"material": "Fm-3m TaN(100) on Fm-3m Al(100)", "family": "joints between two conductors", "design": {"substrate": "Al", "film": "TaN Fm-3m", "fit": 1}, "method": "One abrupt interface between two stoichiometric slabs in vacuum, at 0 K, with the film strained to the substrate. Indices are on the axes of each space group's standard setting. Each crystal was relaxed beforehand in r²SCAN+rVV10 in VASP. The learned potential PET-MAD ranked its faces and endings, and with D3 chose the arrangement, and but for magnetic metals and some other magnets set the film's thinning and inner displacements and each slab's far face, which DFT holds as they are. r²SCAN+rVV10 in our DFT code (PAW, 480 eV, dipole correction) relaxed up to 6 Å on each side of the interface, and the same atoms of each slab alone, for up to three pairs of endings. The values are those of the pair with the highest work of separation less the cost of its two cuts, which is the potential's less what the bare slabs gain in DFT.", "check_against_measurements": {"summary": "The works were compared with published values for 30 pairs. The 6 pairs of solid elements, whose values rest on estimated surface energies, were 0.27 J/m² off (root mean square), but the 24 of a metal on a carbide, nitride or boride, mostly measured as liquid drops and then raised by 28% (the median by which the solid metals' calculated surface energies exceed their liquids' measured surface tensions), were 1.3 J/m² too high on average, and their differences hardly beat predicting none (1.15 against 1.26 J/m²). The work functions of 41 faces, nearly all of elements, were 0.31 eV off, and 0.11 eV too low on average. Works between other compounds, and the distance, are unchecked. About a fifth of the library was added after this comparison: most of its magnets, ordered alloys and semimetals, every crystal of over 24 atoms, and those with Pr, Nd or a noble gas.", "properties": {"work of separation": {"bar": "missed, with an error in a change of 1.18 J/m², against a bar of 0.45 and 1.44 for predicting no change", "least_change_taken_as_resolved": "1.45 J/m²"}, "contact potential": {"bar": "missed, with an error in a change of 0.41 eV, against a bar of 0.30 and 0.82 for predicting no change", "least_change_taken_as_resolved": "0.45 eV"}}}, "warnings": ["Nothing tests how far the two crystals would react in time, or whether this interface could be grown. Other faces, endings or oxygen contents can give very different values."], "caution": "Some of these results are doubtful; see the notes after them.", "substrate": {"formula": "Al", "space_group": "Fm-3m", "lattice_lengths_A": [3.978, 3.978, 3.978], "face": "(100)", "cells_in_the_ending": 1, "outer_planes_before_relaxing": "Al, Al at 2.0 Å", "bare_work_function_eV": 4.36}, "film": {"formula": "TaN", "space_group": "Fm-3m", "lattice_lengths_A": [4.389, 4.389, 4.389], "face": "(100)", "cells_in_the_ending": 1, "outer_planes_before_relaxing": "TaN, TaN at 2.2 Å", "on_the_relaxed_bare_face": "each element's outermost atom lies at a depth of 0.0 Å for N and 0.4 Å for Ta", "note": "The lattice lengths are the unstrained crystal's, and the bare levels the strained film's.", "bare_work_function_eV": 2.99}, "fit": "4 cells of TaN(100) on 5 of Al(100), with [01-1] along [01-3], in 39.6 Å² and 78 atoms; the film is strained by +1.3% and +1.3% in the plane and −0.3% along its normal", "values": {"work_of_separation_J_per_m2": 1.87, "shortest_distance_across_A": 2.01, "contact_potential_eV": -1.38}, "standard_errors": {}, "definitions": {"work_of_separation_J_per_m2": "The energy to part the interface into two relaxed slabs, with the film still strained.", "shortest_distance_across_A": "The shortest distance between an atom of the substrate and one of the film.", "contact_potential_eV": "The film's work function less the substrate's, on the bare faces that join."}, "search": ["the learned potential PET-MAD, with D3's dispersion, relaxed 32 placings, and has a work of separation of 1.82 J/m² for this one", "TaN ends, before relaxing and in one cell of its face, in TaN, TaN at 2.2 Å"], "other_endings": [], "bonding": "shortest distance across 2.01 Å (N–Al, the film's atom first); contacts within 1.17 times their covalent radii and 0.7 Å of both atoms' shortest: N–Al 2.5 per nm² at 2.01 Å, Ta–Al 15.2 per nm² at 2.81–3.31 Å", "structure": {"cell_A": [[2.813, 5.625, 0.0], [-5.625, 2.813, 0.0], [0.0, 0.0, 38.4]], "symbols": "Al Al Al Al Al Al Al Al Al Al Al Al Al Al Al Al Al Al Al Al Al Al Al Al Al Al Al Al Al Al Ta N Ta N Ta N Ta N Ta N Ta N Ta N Ta N Ta N Ta N Ta N Ta N Ta N Ta N Ta N Ta N Ta N Ta N Ta N Ta N Ta N Ta N Ta N Ta N", "substrate_atoms": 30, "positions_from_the_learned_potential_A": [[-1.41, 4.22, 7.34], [-2.82, 2.81, 9.37], [-1.41, 4.22, 11.39], [-2.8, 2.8, 13.39], [-1.41, 4.22, 15.37], [-2.82, 2.84, 17.33], [-1.41, 7.03, 7.34], [-2.82, 5.62, 9.37], [-1.41, 7.03, 11.39], [-2.82, 5.61, 13.4], [-1.41, 7.07, 15.41], [-2.8, 5.64, 17.32], [-4.22, 4.22, 7.34], [2.81, 5.62, 9.37], [-4.22, 4.22, 11.39], [-2.81, 8.44, 13.39], [-4.25, 4.21, 15.4], [-2.81, 8.43, 17.98], [1.4, 4.22, 7.34], [-0.0, 2.81, 9.37], [1.41, 4.22, 11.39], [0.02, 2.83, 13.39], [1.45, 4.23, 15.4], [-0.02, 2.79, 17.32], [-1.41, 1.4, 7.34], [-0.0, 5.62, 9.37], [-1.41, 1.41, 11.39], [-0.02, 5.64, 13.39], [-1.39, 1.37, 15.39], [0.02, 5.61, 17.3], [-0.17, 6.99, 30.71], [-2.27, 6.29, 31.06], [-2.19, 6.38, 28.79], [-2.89, 1.46, 28.56], [-0.13, 7.0, 26.37], [-2.25, 6.28, 26.54], [-1.98, 6.25, 24.29], [-2.78, 1.65, 24.28], [-0.04, 6.9, 22.15], [-2.25, 6.46, 22.07], [-1.99, 6.25, 19.9], [-2.83, 1.41, 20.04], [-1.57, 4.18, 30.71], [-3.68, 3.48, 31.06], [-3.6, 3.57, 28.79], [-1.48, 4.27, 28.56], [-1.54, 4.18, 26.37], [-3.65, 3.47, 26.54], [-3.49, 3.71, 24.29], [-1.26, 4.1, 24.27], [-1.54, 4.33, 22.14], [-3.57, 3.37, 22.06], [-3.47, 3.67, 19.88], [-1.4, 4.18, 20.03], [2.65, 5.59, 30.71], [0.54, 4.89, 31.06], [0.62, 4.97, 28.79], [-0.08, 0.05, 28.56], [2.68, 5.59, 26.37], [0.57, 4.88, 26.54], [0.73, 5.13, 24.3], [-2.67, 8.32, 24.24], [-0.13, 0.11, 22.1], [0.66, 4.79, 22.08], [0.64, 4.86, 19.86], [-2.8, 8.42, 19.98], [1.24, 2.78, 30.71], [-0.86, 2.08, 31.06], [-0.78, 2.16, 28.79], [1.33, 2.87, 28.56], [1.27, 2.78, 26.37], [-0.84, 2.07, 26.54], [-0.57, 2.02, 24.3], [1.44, 3.06, 24.28], [-4.27, 5.5, 22.15], [-0.83, 2.23, 22.08], [-0.81, 2.11, 19.85], [1.38, 2.84, 20.04]], "relaxed_positions_A": [[-1.41, 4.22, 7.34], [-2.82, 2.81, 9.37], [-1.41, 4.22, 11.39], [-2.81, 2.8, 13.36], [-1.41, 4.23, 15.31], [-2.85, 2.86, 17.22], [-1.41, 7.03, 7.34], [-2.82, 5.62, 9.37], [-1.41, 7.03, 11.39], [-2.82, 5.62, 13.36], [-1.43, 7.06, 15.34], [-2.8, 5.63, 17.27], [-4.22, 4.22, 7.34], [2.81, 5.62, 9.37], [-4.22, 4.22, 11.39], [-2.81, 8.44, 13.36], [-4.26, 4.2, 15.32], [-2.8, 8.45, 17.82], [1.4, 4.22, 7.34], [-0.0, 2.81, 9.37], [1.41, 4.22, 11.39], [0.01, 2.82, 13.36], [1.44, 4.23, 15.35], [-0.04, 2.76, 17.22], [-1.41, 1.4, 7.34], [-0.0, 5.62, 9.37], [-1.41, 1.41, 11.39], [-0.01, 5.63, 13.36], [-1.4, 1.37, 15.33], [0.02, 5.6, 17.23], [0.02, 7.1, 30.67], [-2.09, 6.4, 31.01], [-2.01, 6.49, 28.75], [-2.71, 1.57, 28.51], [0.05, 7.1, 26.33], [-2.06, 6.39, 26.5], [-1.81, 6.42, 24.27], [-2.58, 1.72, 24.19], [0.24, 7.07, 22.03], [-1.99, 6.6, 22.06], [-1.85, 6.32, 19.87], [-2.74, 1.62, 19.88], [-1.39, 4.29, 30.67], [-3.49, 3.59, 31.01], [-3.41, 3.67, 28.75], [-1.3, 4.38, 28.51], [-1.36, 4.29, 26.33], [-3.47, 3.58, 26.5], [-3.54, 3.72, 24.26], [-1.35, 4.21, 24.2], [-1.46, 4.42, 22.06], [-3.47, 3.47, 22.07], [-3.31, 3.8, 19.87], [-1.26, 4.22, 19.92], [2.83, 5.69, 30.67], [0.73, 4.99, 31.01], [0.81, 5.08, 28.75], [0.11, 0.16, 28.51], [2.86, 5.7, 26.33], [0.75, 4.98, 26.5], [0.68, 5.15, 24.28], [-2.77, 8.43, 24.15], [-0.02, 0.21, 21.95], [0.79, 4.89, 22.1], [0.67, 5.06, 19.92], [-2.68, 8.49, 19.83], [1.42, 2.88, 30.67], [-0.68, 2.18, 31.01], [-0.6, 2.27, 28.75], [1.51, 2.97, 28.51], [1.45, 2.88, 26.33], [-0.66, 2.17, 26.5], [-0.39, 2.17, 24.29], [1.64, 3.12, 24.22], [-4.01, 5.65, 22.07], [-0.55, 2.39, 22.12], [-0.68, 2.14, 19.92], [1.48, 2.99, 19.97]], "largest_force_eV_per_A": 0.054}, "notes_on_the_results": {"warnings": ["In the joined cell, through much of the slab of TaN, some distances between neighbours have changed by about 0.3 Å beyond any strain, so it may no longer have the structure that is named."]}, "run_times": ["structure search with the learned potential PET-MAD and D3 (78 atoms): 128 s on 16 vCPUs (AMD EPYC).", "r²SCAN+rVV10 relaxation of a slab in our DFT code, 5 runs (30 to 78 atoms): 38 to 989 s each on 16 vCPUs (Intel Xeon).", "r²SCAN+rVV10 single point of a slab in our DFT code, 3 runs (30 to 78 atoms): 24 to 192 s each on 16 vCPUs (Intel Xeon)."]}